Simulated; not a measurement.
{"material": "P6/mmm AlB₂(0001) on P6₃/mmc Ru(0001)", "family": "joints between two conductors", "design": {"substrate": "Ru", "film": "AlB2", "fit": 1}, "method": "One abrupt interface between two stoichiometric slabs in vacuum, at 0 K, with the film strained to the substrate. Indices are on the axes of each space group's standard setting. Each crystal was relaxed beforehand in r²SCAN+rVV10 in VASP. The learned potential PET-MAD ranked its faces and endings, and with D3 chose the arrangement, and but for magnetic metals and some other magnets set the film's thinning and inner displacements and each slab's far face, which DFT holds as they are. r²SCAN+rVV10 in our DFT code (PAW, 480 eV, dipole correction) relaxed up to 6 Å on each side of the interface, and the same atoms of each slab alone, for up to three pairs of endings. The values are those of the pair with the highest work of separation less the cost of its two cuts, which is the potential's less what the bare slabs gain in DFT.", "check_against_measurements": {"summary": "The works were compared with published values for 30 pairs. The 6 pairs of solid elements, whose values rest on estimated surface energies, were 0.27 J/m² off (root mean square), but the 24 of a metal on a carbide, nitride or boride, mostly measured as liquid drops and then raised by 28% (the median by which the solid metals' calculated surface energies exceed their liquids' measured surface tensions), were 1.3 J/m² too high on average, and their differences hardly beat predicting none (1.15 against 1.26 J/m²). The work functions of 41 faces, nearly all of elements, were 0.31 eV off, and 0.11 eV too low on average. Works between other compounds, and the distance, are unchecked. About a fifth of the library was added after this comparison: most of its magnets, ordered alloys and semimetals, every crystal of over 24 atoms, and those with Pr, Nd or a noble gas.", "properties": {"work of separation": {"bar": "missed, with an error in a change of 1.18 J/m², against a bar of 0.45 and 1.44 for predicting no change", "least_change_taken_as_resolved": "1.45 J/m²"}, "contact potential": {"bar": "missed, with an error in a change of 0.41 eV, against a bar of 0.30 and 0.82 for predicting no change", "least_change_taken_as_resolved": "0.45 eV"}}}, "warnings": ["Nothing tests how far the two crystals would react in time, or whether this interface could be grown. Other faces, endings or oxygen contents can give very different values."], "caution": "Some of these results are doubtful; see the notes after them.", "substrate": {"formula": "Ru", "space_group": "P6_3/mmc", "lattice_lengths_A": [2.699, 2.699, 4.267], "face": "(0001)", "cells_in_the_ending": 1, "outer_planes_before_relaxing": "Ru, Ru at 2.1 Å", "bare_work_function_eV": 5.15}, "film": {"formula": "AlB2", "space_group": "P6/mmm", "lattice_lengths_A": [2.988, 2.988, 3.265], "face": "(0001)", "cells_in_the_ending": 1, "outer_planes_before_relaxing": "Al, B₂ at 1.6 Å", "on_the_relaxed_bare_face": "each element's outermost atom lies at a depth of 0.0 Å for Al and 2.2 Å for B", "note": "The lattice lengths are the unstrained crystal's, and the bare levels the strained film's.", "bare_work_function_eV": 4.1}, "fit": "7 cells of AlB₂(0001) on 9 of Ru(0001), with [1-540] along [11-20], in 56.8 Å² and 138 atoms; the film is strained by +2.4% and +2.4% in the plane and +0.1% along its normal", "values": {"work_of_separation_J_per_m2": 4.74, "shortest_distance_across_A": 2.48, "contact_potential_eV": -1.04}, "standard_errors": {}, "definitions": {"work_of_separation_J_per_m2": "The energy to part the interface into two relaxed slabs, with the film still strained.", "shortest_distance_across_A": "The shortest distance between an atom of the substrate and one of the film.", "contact_potential_eV": "The film's work function less the substrate's, on the bare faces that join."}, "search": ["the learned potential PET-MAD, with D3's dispersion, relaxed 32 placings of 2 pairs of endings, and has a work of separation of 4.77 J/m² for this one", "Ru ends, before relaxing and in one cell of its face, in Ru, Ru at 2.1 Å", "AlB₂ ends, before relaxing and in one cell of its face, in Al, B₂ at 1.6 Å"], "other_endings": ["in the same DFT with AlB₂ ending in B₂, Al at 1.6 Å, which ranks 0.51 J/m² behind: contact potential +0.28 eV and work of separation 4.26 J/m², with a bare work function of 5.42 eV for AlB₂ and B–Ru nearest across (its joined cell's furthest atom, of B, moved 0.26 Å; less sure, for a rearranged bare slab)"], "bonding": "shortest distance across 2.48 Å (Al–Ru, the film's atom first); contacts within 1.17 times their covalent radii and 0.7 Å of both atoms' shortest: Al–Ru 37.0 per nm² at 2.48–2.66 Å", "structure": {"cell_A": [[8.097, 0.0, 0.0], [-4.049, 7.013, 0.0], [0.0, 0.0, 38.4]], "symbols": "Ru Ru Ru Ru Ru Ru Ru Ru Ru Ru Ru Ru Ru Ru Ru Ru Ru Ru Ru Ru Ru Ru Ru Ru Ru Ru Ru Ru Ru Ru Ru Ru Ru Ru Ru Ru Ru Ru Ru Ru Ru Ru Ru Ru Ru Ru Ru Ru Ru Ru Ru Ru Ru Ru B B Al B B Al B B Al B B Al B B Al B B Al B B Al B B Al B B Al B B Al B B Al B B Al B B Al B B Al B B Al B B Al B B Al B B Al B B Al B B Al B B Al B B Al B B Al B B Al B B Al B B Al B B Al B B Al", "substrate_atoms": 54, "positions_from_the_learned_potential_A": [[0.0, 1.56, 7.14], [1.35, 0.78, 9.19], [-0.0, 1.56, 11.35], [1.36, 0.78, 13.46], [0.01, 1.55, 15.57], [1.32, 0.75, 17.69], [-1.35, 3.89, 7.14], [0.0, 3.12, 9.19], [-1.35, 3.89, 11.35], [0.0, 3.12, 13.47], [-1.35, 3.87, 15.61], [0.05, 3.08, 17.69], [-2.7, 6.23, 7.14], [-1.35, 5.45, 9.19], [-2.7, 6.23, 11.35], [-1.35, 5.45, 13.47], [-2.7, 6.23, 15.56], [-1.41, 5.42, 17.68], [2.7, 1.56, 7.14], [4.05, 0.78, 9.19], [2.7, 1.56, 11.35], [4.04, 0.78, 13.47], [2.7, 1.57, 15.6], [4.0, 0.77, 17.78], [1.35, 3.89, 7.14], [2.7, 3.12, 9.19], [1.35, 3.89, 11.35], [2.7, 3.12, 13.47], [1.37, 3.9, 15.62], [2.72, 3.15, 17.8], [0.0, 6.23, 7.14], [1.35, 5.45, 9.19], [-0.0, 6.23, 11.35], [1.34, 5.45, 13.46], [-0.02, 6.23, 15.62], [1.36, 5.5, 17.7], [5.4, 1.56, 7.14], [6.75, 0.78, 9.19], [5.4, 1.56, 11.35], [6.74, 0.78, 13.46], [5.38, 1.55, 15.6], [6.8, 0.75, 17.67], [4.05, 3.89, 7.14], [5.4, 3.12, 9.19], [4.05, 3.89, 11.35], [5.4, 3.11, 13.47], [4.06, 3.89, 15.6], [5.42, 3.08, 17.79], [2.7, 6.23, 7.14], [4.05, 5.45, 9.19], [2.7, 6.23, 11.35], [4.05, 5.45, 13.46], [2.69, 6.24, 15.56], [4.04, 5.51, 17.66], [5.09, 3.78, 31.26], [4.51, 5.45, 31.26], [-1.85, 5.11, 29.77], [5.09, 3.76, 28.01], [4.51, 5.43, 28.02], [-1.87, 5.1, 26.41], [5.08, 3.76, 24.78], [4.5, 5.43, 24.78], [-1.87, 5.11, 23.13], [5.09, 3.78, 21.61], [4.5, 5.45, 21.55], [-1.27, 3.75, 19.66], [2.78, 5.78, 31.26], [6.25, 0.44, 31.26], [7.98, 0.1, 29.77], [2.77, 5.77, 28.01], [6.24, 0.42, 28.02], [7.97, 0.09, 26.41], [2.76, 5.77, 24.78], [6.23, 0.42, 24.78], [7.97, 0.1, 23.16], [2.77, 5.77, 21.58], [6.26, 0.42, 21.56], [8.05, 0.06, 19.87], [2.2, 2.78, 31.26], [1.62, 4.44, 31.26], [3.35, 4.11, 29.77], [2.19, 2.76, 28.01], [1.62, 4.43, 28.02], [3.34, 4.1, 26.41], [2.18, 2.76, 24.78], [1.6, 4.43, 24.78], [3.34, 4.11, 23.14], [2.18, 2.78, 21.59], [1.62, 4.45, 21.7], [4.15, 4.11, 19.67], [4.51, 0.77, 31.26], [3.93, 2.44, 31.26], [5.67, 2.11, 29.77], [4.51, 0.76, 28.01], [3.93, 2.43, 28.02], [5.65, 2.09, 26.41], [4.5, 0.76, 24.78], [3.92, 2.43, 24.78], [5.65, 2.09, 23.14], [4.5, 0.76, 21.57], [3.93, 2.44, 21.57], [5.5, 1.36, 19.66], [-0.11, 4.78, 31.26], [-0.69, 6.45, 31.26], [1.04, 6.11, 29.77], [-0.12, 4.76, 28.01], [-0.7, 6.43, 28.02], [1.03, 6.1, 26.41], [-0.13, 4.77, 24.78], [-0.71, 6.43, 24.78], [1.03, 6.12, 23.13], [-0.12, 4.77, 21.53], [-0.72, 6.45, 21.67], [-0.16, 6.19, 19.64], [-0.69, 1.77, 31.26], [-1.27, 3.44, 31.26], [0.46, 3.11, 29.77], [-0.7, 1.76, 28.01], [-1.28, 3.43, 28.02], [0.45, 3.1, 26.41], [-0.71, 1.76, 24.78], [-1.29, 3.43, 24.78], [0.45, 3.09, 23.14], [-0.71, 1.77, 21.56], [-1.28, 3.42, 21.72], [1.4, 4.0, 19.66], [-2.43, 6.78, 31.26], [1.04, 1.44, 31.26], [2.78, 1.1, 29.77], [-2.43, 6.77, 28.01], [1.04, 1.42, 28.02], [2.76, 1.09, 26.41], [-2.44, 6.77, 24.78], [1.03, 1.43, 24.78], [2.75, 1.1, 23.14], [-2.44, 6.78, 21.57], [1.02, 1.42, 21.56], [2.53, 1.52, 19.76]], "relaxed_positions_A": [[0.0, 1.56, 7.14], [1.35, 0.78, 9.19], [-0.0, 1.56, 11.35], [1.39, 0.76, 13.5], [0.03, 1.54, 15.59], [1.34, 0.76, 17.69], [-1.35, 3.89, 7.14], [0.0, 3.12, 9.19], [-1.35, 3.89, 11.35], [0.03, 3.1, 13.51], [-1.33, 3.88, 15.62], [0.03, 3.08, 17.69], [-2.7, 6.23, 7.14], [-1.35, 5.45, 9.19], [-2.7, 6.23, 11.35], [-1.31, 5.43, 13.51], [-2.68, 6.22, 15.59], [-1.36, 5.45, 17.68], [2.7, 1.56, 7.14], [4.05, 0.78, 9.19], [2.7, 1.56, 11.35], [4.08, 0.76, 13.51], [2.72, 1.55, 15.62], [4.05, 0.77, 17.75], [1.35, 3.89, 7.14], [2.7, 3.12, 9.19], [1.35, 3.89, 11.35], [2.73, 3.1, 13.52], [1.37, 3.89, 15.62], [2.72, 3.11, 17.75], [0.0, 6.23, 7.14], [1.35, 5.45, 9.19], [-0.0, 6.23, 11.35], [1.38, 5.44, 13.51], [0.02, 6.22, 15.63], [1.38, 5.47, 17.69], [5.4, 1.56, 7.14], [6.75, 0.78, 9.19], [5.4, 1.56, 11.35], [6.78, 0.76, 13.5], [5.42, 1.54, 15.62], [6.8, 0.75, 17.68], [4.05, 3.89, 7.14], [5.4, 3.12, 9.19], [4.05, 3.89, 11.35], [5.43, 3.09, 13.51], [4.07, 3.89, 15.62], [5.42, 3.1, 17.75], [2.7, 6.23, 7.14], [4.05, 5.45, 9.19], [2.7, 6.23, 11.35], [4.08, 5.43, 13.5], [2.73, 6.22, 15.59], [4.07, 5.49, 17.68], [5.12, 3.78, 31.34], [4.54, 5.45, 31.34], [-1.83, 5.11, 29.85], [5.11, 3.76, 28.1], [4.53, 5.43, 28.1], [-1.84, 5.1, 26.5], [5.1, 3.76, 24.86], [4.52, 5.43, 24.86], [-1.85, 5.1, 23.17], [5.11, 3.77, 21.66], [4.52, 5.44, 21.61], [-1.31, 3.88, 19.67], [2.8, 5.78, 31.34], [6.27, 0.44, 31.34], [8.01, 0.1, 29.85], [2.8, 5.77, 28.1], [6.27, 0.42, 28.1], [7.99, 0.09, 26.5], [2.79, 5.77, 24.86], [6.26, 0.42, 24.86], [7.99, 0.09, 23.19], [2.79, 5.76, 21.66], [6.27, 0.4, 21.63], [8.09, 0.01, 19.85], [2.22, 2.78, 31.34], [1.64, 4.44, 31.34], [3.38, 4.11, 29.85], [2.22, 2.76, 28.1], [1.64, 4.43, 28.1], [3.36, 4.1, 26.5], [2.21, 2.76, 24.86], [1.63, 4.43, 24.86], [3.37, 4.1, 23.18], [2.19, 2.75, 21.63], [1.64, 4.44, 21.73], [4.08, 4.07, 19.72], [4.54, 0.77, 31.34], [3.96, 2.44, 31.34], [5.69, 2.11, 29.85], [4.53, 0.76, 28.1], [3.95, 2.43, 28.1], [5.68, 2.09, 26.5], [4.52, 0.76, 24.86], [3.94, 2.43, 24.86], [5.68, 2.07, 23.18], [4.53, 0.74, 21.63], [3.95, 2.42, 21.63], [5.57, 1.45, 19.73], [-0.09, 4.78, 31.34], [-0.67, 6.45, 31.34], [1.06, 6.11, 29.85], [-0.1, 4.76, 28.1], [-0.67, 6.43, 28.1], [1.05, 6.1, 26.5], [-0.11, 4.77, 24.86], [-0.69, 6.43, 24.86], [1.05, 6.1, 23.17], [-0.11, 4.75, 21.61], [-0.71, 6.44, 21.71], [-0.02, 6.21, 19.68], [-0.67, 1.77, 31.34], [-1.25, 3.44, 31.34], [0.49, 3.11, 29.85], [-0.67, 1.76, 28.1], [-1.25, 3.43, 28.1], [0.47, 3.1, 26.5], [-0.69, 1.76, 24.86], [-1.26, 3.43, 24.86], [0.47, 3.08, 23.17], [-0.69, 1.75, 21.63], [-1.26, 3.4, 21.74], [1.35, 3.91, 19.68], [-2.4, 6.78, 31.34], [1.07, 1.44, 31.34], [2.8, 1.1, 29.85], [-2.41, 6.77, 28.1], [1.06, 1.42, 28.1], [2.79, 1.09, 26.5], [-2.42, 6.77, 24.86], [1.05, 1.43, 24.86], [2.77, 1.09, 23.18], [-2.42, 6.77, 21.64], [1.03, 1.42, 21.61], [2.55, 1.47, 19.78]], "largest_force_eV_per_A": 0.011}, "notes_on_the_results": {"warnings": ["The joined cell has rearranged, moving an atom of Al in AlB₂ by 1.4 Å, and another search could end elsewhere.", "Alone, the slab of AlB₂ has rearranged, moving an atom of Al by 1.7 Å. Its bare levels are that slab's, and the work is measured against it."]}, "run_times": ["structure search with the learned potential PET-MAD and D3 (138 atoms): 288 s on 16 vCPUs (AMD EPYC).", "r²SCAN+rVV10 relaxation of a slab in our DFT code, 5 runs (54 to 138 atoms): 32 to 328 s each on 16 vCPUs (AMD EPYC).", "r²SCAN+rVV10 single point of a slab in our DFT code, 5 runs (54 to 138 atoms): 29 to 529 s each on 16 vCPUs (AMD EPYC)."]}